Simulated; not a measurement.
{"formula": "La3Pd6Ag2", "space_group": "Im-3m", "property": "orbital make-up of the electronic states", "method": {"name": "r²SCAN, with Löwdin's projections of the states", "program": "our DFT code", "known_error": "In our tests on 61 crystals, our DFT code and VASP agreed within 0.05 eV on a centre and 1 point on a share nine times in ten, but another choice of orbitals often changes a share by 10 to 60% of itself, and typically moves a centre by 0.1 eV, or by 0.3 for an early metal's d and 0.7 for a metal's p."}, "notes": ["Our DFT code projects the states on free atoms' orbitals, made orthogonal by Löwdin's method, and our own script averages over energy, so counts and shares are approximate.", "A shell's centre is the mean energy of the middle 80% of its filled states, over all its element's atoms, and its marks are the means around their 10% and 90% points. Its count includes its share of the bonds, so a formally empty shell has one too.", "Energies are from the Fermi level, and states are counted down to −12 eV, or −17 for La 5d. A shell may have gaps between its marks, so its centre is a mean and needn't be a level. Weight in a distant band can pull a mark far out, and the centre too.", "Densities of states are of both spins, and are converged to about 5%, except beside narrow peaks and in dips. Those at the Fermi level are averaged over about 0.1 eV, so beside a steep edge they take in its tail.", "The d shell of La is wide enough to take in part of the neighbours' states, so its weight in the filled states and at the Fermi level can be too high.", "The f shell of La is empty in the free atom, so its count is mixed in from other states, and its weight in the filled states and at the Fermi level depends much on the projection."], "caution": "Some of these results are doubtful; see the notes after them.", "structure": {"cell": {"a": 9.789}, "sites": [["La", "12e", 0.3028, 0, 0], ["Pd", "24h", 0, 0.3447, 0.3447], ["Ag", "8c", 0.25, 0.25, 0.25]], "relaxed_in": "r²SCAN", "starting_structure": "a calculated one from the Alexandria database"}, "values": {"filled_shells": {"La 5d": {"electrons_per_atom": 2.1, "centre_eV": -2.46, "lower_mark_eV": -4.8, "upper_mark_eV": -0.5}, "La 4f": {"electrons_per_atom": 0.2, "centre_eV": -2.65, "lower_mark_eV": -4.4, "upper_mark_eV": -0.7}, "Pd 4d": {"electrons_per_atom": 9.3, "centre_eV": -2.92, "lower_mark_eV": -4.6, "upper_mark_eV": -1.5}, "Ag 4d": {"electrons_per_atom": 9.8, "centre_eV": -4.85, "lower_mark_eV": -5.4, "upper_mark_eV": -2.9}}, "states_at_the_fermi_level_per_eV_per_atom": 0.2, "mean_states_per_eV_per_atom_in_ranges_from_the_fermi_level": {"−1.5 to 0 eV": 0.63, "−0.3 to 0 eV": 0.27, "0 to 0.3 eV": 0.33, "0 to 1.5 eV": 0.68}, "shares_at_the_fermi_level_percent": {"La 5d": 37, "Pd 4d": 13, "La 4f": 4, "Ag 4d": 2, "the rest": 43}, "states_at_the_fermi_level_per_eV_per_atom_of_its_element": {"La 5d": 0.28, "La 4f": 0.027, "Pd 4d": 0.05, "Ag 4d": 0.024}}, "ground_state": {"method": "r²SCAN", "program": "our DFT code", "energy_above_hull_meV_per_atom": 32, "magnetic_order": "none"}, "notes_on_the_results": {"notes": ["Within 1.5 eV of the Fermi level the density of states, per eV and atom and averaged over about 0.1 eV, is highest (1.54) at −1.45 eV. Within 1.5 eV of the Fermi level it is lowest (0.18) at −0.35 eV.", "The rest of the states lies in shells that aren't named, such as most elements' outer s, or in no orbital, as between the atoms. At the Fermi level it is so large that the named shells are a poor description. Most metals' empty p shells aren't projected on, so their neighbours' counts and shares take in part of that weight."]}, "run_times": {"this_property": ["Our DFT code, r²SCAN single point with density of states (22 atoms, 5×5×5 k-mesh, 10×10×10 k-mesh for the density of states): 45 s on 16 vCPUs (Intel Xeon)."]}}